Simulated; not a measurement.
{"formula": "NiAuIn2", "space_group": "P-3m1", "property": "electric field gradients and quadrupole couplings", "method": {"name": "r²SCAN", "program": "our DFT code", "known_error": "These runs use's own PAW data, which differ from the ground state's."}, "notes": ["The gradients are for atoms at rest. Vzz is the tensor's principal value of largest size. A coupling is the size of eQVzz/h, for the isotope's tabulated quadrupole moment Q (Stone, IAEA, INDC(NDS)-0833, 2021).", "Spin–orbit coupling is left out, which can move the gradients at and beside Au and In. In our tests it moved some heavy elements' by next to nothing, and Bi's in Bi₂Se₃ by over half."], "caution": "Some of these results are doubtful; see the notes after them.", "structure": {"cell": {"a": 4.176, "c": 5.209}, "sites": [["Ni", "1a", 0, 0, 0], ["Au", "1b", 0, 0, 0.5], ["In", "2d", "1/3", "2/3", 0.21]], "relaxed_in": "r²SCAN", "starting_structure": "a calculated one, made by putting other elements into a structure from the Materials Project or the Crystallography Open Database and relaxing it with the learned potential PET-OMat"}, "values": {"sites": {"Ni": {"Vzz_1e21_V_per_m2": -3.32, "asymmetry": 0.0, "isotope": "61Ni", "quadrupole_coupling_size_MHz": 13.0, "highest_NQR_line_MHz": 6.49}, "Au": {"Vzz_1e21_V_per_m2": -38.1, "asymmetry": 0.0, "Vzz_axis": "along c (towards a neighbouring Ni)", "isotope": "197Au", "quadrupole_coupling_size_MHz": 504, "highest_NQR_line_MHz": 252}, "In": {"Vzz_1e21_V_per_m2": 11.4, "asymmetry": 0.0, "isotope": "115In", "quadrupole_coupling_size_MHz": 212, "highest_NQR_line_MHz": 35.4}}}, "ground_state": {"method": "r²SCAN", "program": "our DFT code", "energy_above_hull_meV_per_atom": 31, "magnetic_order": "none"}, "notes_on_the_results": {"notes": ["By Löwdin's projections in our DFT code, Au's d orbitals hold 9.61 electrons, and dxy + dx²−y² − (dxz + dyz)/2 − dz² is +0.05, with z along the axis of Vzz. These counts move charge from anions to cations, so they compare only between sites with like neighbours, and to about 0.03 electron. A positive imbalance makes Vzz more positive, but uneven p orbitals, which aren't counted, often outweigh it.", "The gradient at Au is less sure than the known error says. Those of linear gold(I) were 11 to 38% too small, and those of square-planar gold(III) up to 1.9 mm/s off, most of all where the measured one is near zero.", "The gradient at Ni is less sure than the known error says. In our repeats of gradients over 0.3 × 10²¹ V/m² that passed our other checks, our DFT code's and VASP's sizes differed by over a quarter at 17 of 48 sites of Ni, against 4% of the sites of most other elements.", "At Ni and In, a coarser mesh of k-points may change the gradient by up to a quarter, or by 0.04 × 10²¹ V/m² where it is small."]}, "run_times": {"this_property": ["Our DFT code, r²SCAN single point with electric field gradients (4 atoms, 13,122 k-points): 64 s on 4 vCPUs (Intel Xeon).", "Our DFT code, r²SCAN single point with electric field gradients on a coarser k-mesh as a check (4 atoms, 6,174 k-points): 65 s on 4 vCPUs (Intel Xeon).", "Our DFT code, r²SCAN single point (4 atoms, 3,159 k-points): 26 s on 4 vCPUs (AMD EPYC).", "Together these used 10 vCPU-minutes."]}}